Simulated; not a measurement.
{"title": "Diffusion of Mg through Ni₃Si, by Ni vacancies", "series": ["Guests in Ni₃Si, on the Ni site", "Mg in silicides, on a metal's site"], "method": "Plane-wave PAW DFT in our DFT code, in a neutral periodic cell of the ideal crystal, of fixed size, at 0 K, with no zero-point energy or spin–orbit coupling. The learned potential PET-MAD-S 1.6 proposed starting structures, and gives none of the values. r²SCAN relaxed them with quicker settings: a 2×2×2 k-mesh, a smearing of 0.2 eV, coarser grids, larger cores for a host's late metals, and plane waves that fade out around 390 eV. r²SCAN's energies are single points at those structures, on a 7×7×7 mesh (interpolated from a coarser one) with that cutoff at 510 eV and a search for lower electronic and magnetic states, and are extrapolated from a smearing of 0.1 eV to none. PBEsol, RPBE and optB86b-vdW gave single points on the coarse mesh, with spin only where r²SCAN has moments and with those structures stretched to each one's own lattice, and take r²SCAN's correction for the mesh.", "search": "The potential found 10 forms and tried 44 paths between them. r²SCAN then made 10 relaxations, screened the saddles that could matter by single points, and made 6 climbing-image elastic bands, from bent starts. No saddle's vibrations were calculated. The search allows one vacancy, within 4.5 Å of the guest, and at most one host atom on a wrong site, so it leaves out clusters of vacancies. This is diffusion through the perfect lattice, while in a real film grain boundaries are often much faster.", "definitions": "The migration barrier is the highest saddle of the lowest path found on which the guest can travel without end, over the defect's lowest form. The pair has to travel as a whole, so the vacancy must also get round the guest, or leave it and come back. A binding energy is positive where the two attract. The activation energies are the highest saddle over the lone guest on its site, with and without the cost of making the vacancy, and hold at low temperature while few guests are paired. But where a vacancy costs less than the binding energy, most guests on these sites are paired in equilibrium, so the one with equilibrium vacancies counts from the pair, and equals the migration barrier. Clusters aren't allowed for. A guest that prefers another sort of site has to pay that difference too. A removed host atom goes to a reservoir at either of two limits. Each is where the host meets that pure element (face-centred cubic Ni; diamond-cubic Si) or, if that comes first, where the other element's vacancies cost nothing. Each method has its own limits, which are named as in r²SCAN. These are outer bounds, which ignore antisites, the host's other compounds and any that the guest would form. A relaxation volume is by how much the defect would swell a free crystal, and directions are on the conventional cell's three axes.", "known_errors": "Against measurements, the main method's activation energies with equilibrium vacancies, taken at a pure element's chemical potential or midway between the two and not at these records' narrower limits, were 51% off on average (2.25 eV, and at worst 101% too high, for Mo in MoSi₂) for 10 cases in TiC, ZrC, NbC, NiAl, MoSi₂, TiSi₂, CoSi₂ and TiN, and 9 were too high. That misses our mark for the values. The other functionals erred alike. The cell's size and the search's limits explain a part. The rest, which wasn't tested, is probably that real samples are off stoichiometry, and diffuse by clusters of defects or along boundaries. So diffusion in a real film may be many decades faster. The barrier wasn't checked apart from the other terms. In tests, a final mesh 1.6 times as dense moved 9 barriers by 0.01 eV on average (0.4% of their size, and 0.03 eV at most), and 21 vacancies' formation energies by 0.03 eV on average (1.4% of their size, and 0.13 eV at most). Cells of twice the size moved 14 barriers by 0.09 eV on average (3.0% of their size, and 0.39 eV at most), and 12 vacancies' formation energies by 0.07 eV on average (2.3% of their size, and 0.29 eV at most). VASP in our DFT code's place moved 7 barriers by 0.01 eV on average (0.3% of their size, and 0.02 eV at most), and 4 vacancies' formation energies by 0.01 eV on average (0.3% of their size, and 0.02 eV at most). The search can miss a lower path or form. Of 53 routes that a test searched again, twice as hard and with other potentials, 4 ended with a saddle or a resting form over 0.1 eV lower, and 2 with one that much higher, by up to 23% of the barrier. Binding energies are less sure in proportion. The denser mesh moved 7 of them by 0.03 eV on average (9% of their size, and 0.06 eV at most), and the larger cells moved 10 by 0.04 eV (10%, and 0.14 eV at most).", "doubts": ["Some of these results are doubtful; see the notes after them."], "host": {"name": "Ni₃Si", "structure": "Cu₃Au type", "space_group": "Pm-3m (221)", "r²SCAN lattice constants, Å": [3.464, 3.464, 3.464], "r²SCAN bulk modulus, GPa": 240, "supercell": "108 sites, at least 10.39 Å from their images", "formation energy, eV per atom": {"r²SCAN": -0.43, "PBEsol": -0.53, "RPBE": -0.43, "optB86b-vdW": -0.45}, "r²SCAN mean Bader charges, e": {"Ni": -0.16, "Si": 0.47}, "r²SCAN chemical potentials, in eV from the pure elements'": {"Ni-rich": {"Ni": 0.0, "Si": -1.74}, "Si-rich": {"Ni": -0.58, "Si": 0.0}}}, "values": {"migration barrier, eV": {"r²SCAN": 1.26, "PBEsol": 1.24, "RPBE": 1.02, "optB86b-vdW": 1.1}, "vacancy's formation energy, eV": {"against pure Ni": {"r²SCAN": 1.57, "PBEsol": 1.7, "RPBE": 1.43, "optB86b-vdW": 1.56}, "Ni-rich": {"r²SCAN": 1.57, "PBEsol": 1.7, "RPBE": 1.43, "optB86b-vdW": 1.56}, "Si-rich": {"r²SCAN": 0.99, "PBEsol": 1.0, "RPBE": 0.86, "optB86b-vdW": 0.96}}, "activation energy with equilibrium vacancies, eV": {"Ni-rich": {"r²SCAN": 2.57, "PBEsol": 2.68, "RPBE": 2.21, "optB86b-vdW": 2.42}, "Si-rich": {"r²SCAN": 1.99, "PBEsol": 1.97, "RPBE": 1.64, "optB86b-vdW": 1.82}}, "binding energy of the lowest pair, eV": {"r²SCAN": 0.26, "PBEsol": 0.26, "RPBE": 0.24, "optB86b-vdW": 0.24}, "activation energy at a fixed concentration of vacancies, eV": {"r²SCAN": 1.01, "PBEsol": 0.98, "RPBE": 0.78, "optB86b-vdW": 0.86}, "r²SCAN binding energy of a pair 4.24 Å apart, partly with the quicker settings, eV": 0.0, "the path's highest hop that moves the guest": {"in which": "the guest moves 1.96 Å", "its top over the lowest pair, eV": {"r²SCAN": 0.38, "PBEsol": 0.33, "RPBE": 0.29, "optB86b-vdW": 0.31}}, "directions": "That barrier is for travel in all three dimensions.", "agreement": "r²SCAN, PBEsol, RPBE and optB86b-vdW put the migration barrier from 1.02 to 1.26 eV, a spread of 19% of r²SCAN's value."}, "rates": {"about": "Each is log₁₀ of a rate in s⁻¹, as ν exp(−E/kT) with that functional's energy. ν is 4.1 THz, the frequency in a sine-shaped well of the limiting hop's r²SCAN height, length and mass. That leaves out the entropy and the number of equivalent hops, which can add two or more decades, and an error of 0.1 eV is 0.75 decades at 400 °C.", "one pair's passages over the highest saddle": {"100 °C": {"r²SCAN": -4.4, "PBEsol": -4.1, "RPBE": -1.2, "optB86b-vdW": -2.2}, "400 °C": {"r²SCAN": 3.2, "PBEsol": 3.3, "RPBE": 5.0, "optB86b-vdW": 4.4}, "800 °C": {"r²SCAN": 6.7, "PBEsol": 6.8, "RPBE": 7.8, "optB86b-vdW": 7.5}}}, "the lowest form, in r²SCAN": {"form": "The guest is on a site of Ni, 0.24 Å from its centre. Empty site: Ni (2.2 Å from the guest).", "guest's nearest atoms' distances, Å": {"Ni": [2.41, 2.41, 2.47, 2.48, 2.55, 2.55, 2.64], "Si": [2.55, 2.55, 2.68, 2.68]}, "guest's Bader charge, e": 1.59, "guest's Bader volume, Å³": 4.7, "guest's moment, μB": 0.0, "relaxation volume, Å³": 2.9, "atoms around the guest (x y z from it, Å)": "Ni -1.80 0.16 1.59; Ni 1.80 0.16 1.59; Ni 0.00 1.91 1.57; Ni 0.00 -1.57 -1.92; Ni -1.74 0.17 -1.86; Ni 1.74 0.17 -1.86; Si 1.91 -1.68 -0.21; Si -1.91 -1.68 -0.21; Ni 0.00 1.90 -1.83; Si 1.80 1.98 -0.15; Si -1.80 1.98 -0.15; Ni 0.00 -3.18 -0.14; Ni 0.00 0.11 3.24; Ni 3.47 0.18 -0.17; Ni -3.47 0.18 -0.17"}, "the highest saddle, in r²SCAN": {"on a hop in which": "an atom of Ni moves 2.52 Å", "that atom's nearest atoms' distances, Å": {"Si": [2.19, 2.25], "Ni": [2.34, 2.54, 2.54, 2.82, 2.82], "Mg": [2.35]}, "guest's nearest atoms' distances, Å": {"Ni": [2.35, 2.43, 2.43, 2.45, 2.45, 2.48, 2.48], "Si": [2.61, 2.62, 2.62, 2.63]}, "guest's Bader charge, e": 1.59, "guest's Bader volume, Å³": 4.5, "guest's moment, μB": 0.0, "relaxation volume, Å³": 4.7, "atoms around the guest (x y z from it, Å)": "Ni 1.00 -1.00 1.88; Ni -0.03 -1.75 -1.70; Ni 1.75 0.03 -1.70; Ni -0.03 1.81 -1.65; Ni -1.81 0.03 -1.65; Ni 0.09 1.67 1.83; Ni -1.67 -0.09 1.83; Si -1.85 1.85 0.12; Si 1.79 1.91 0.08; Si -1.91 -1.80 0.08; Si 1.86 -1.86 -0.02; Ni 3.27 0.03 0.17; Ni -0.03 -3.28 0.17; Ni -0.04 0.04 -3.33; Ni -0.03 3.46 0.13; Ni -3.46 0.03 0.13"}, "path": {"about": "Energies here are r²SCAN's with the quicker settings, over form A, which is the lowest with the final ones. These hops can be repeated without end, and each round advances the guest by 2.0 Å along [1 1 1] on average.", "forms": {"A": {"energy, eV": 0.0, "form": "The guest is on a site of Ni, 0.24 Å from its centre. Empty site: Ni (2.2 Å from the guest)."}, "B": {"energy, eV": 0.29, "form": "The guest is on a site of Ni, 0.03 Å from its centre. Empty site: Ni (3.5 Å from the guest)."}}, "hops": [{"from": "A", "to": "B", "in which": "an atom of Ni moves 2.24 Å", "top, eV": 1.14}, {"from": "B", "to": "A", "in which": "an atom of Ni moves 2.24 Å", "top, eV": 1.14}, {"from": "A", "to": "A", "in which": "the guest moves 1.96 Å", "top, eV": 0.39}, {"from": "A", "to": "A", "in which": "an atom of Ni moves 2.52 Å", "top, eV": 1.27}]}, "notes_on_the_results": {"doubts": ["A host atom's hop limits the path, and atoms can take wrong sites well under its top. Cycles with two host atoms on wrong sites weren't tried, so the barrier is an upper bound."]}, "run_times": ["r²SCAN relaxation of the perfect supercell, in our DFT code (108 atoms): 38 s on 16 vCPUs (AMD EPYC).", "r²SCAN single points at the full cutoff, on the fine mesh with a search for lower electronic states, and on the coarse mesh, in our DFT code, 8 runs (107 to 108 atoms): 45 to 80 s each on one H100.", "single points in PBEsol, RPBE, optB86b-vdW, in our DFT code, 4 runs (107 to 108 atoms): 18 to 29 s each on one H100.", "relaxations of a reference crystal or molecule in each functional, in our DFT code, 8 runs (1 to 8 atoms): 6 to 20 s each on 8 vCPUs (AMD EPYC).", "a search for forms and paths with the learned potential PET-MAD-S 1.6, which only proposes structures (107 atoms): 378 s on 8 vCPUs (Intel Xeon).", "a stretch of the search for the lowest path, which is many r²SCAN relaxations and elastic bands, in our DFT code (107 atoms): 94 s on one H100.", "a search for single sites' forms with the learned potential PET-MAD-S 1.6, which only proposes structures, 2 runs (107 to 108 atoms): 67 to 270 s each on 4 vCPUs (AMD EPYC, Intel Xeon).", "r²SCAN relaxations of one site, in our DFT code, 2 runs (107 to 108 atoms): 58 to 102 s each on 8 vCPUs (AMD EPYC, AMD EPYC 9755)."]}